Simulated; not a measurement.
{"film": "amorphous In–Ga–Zn oxide (In:Ga:Zn = 5:1:3)", "defect": "an oxygen vacancy", "method": "Plane-wave PAW DFT in VASP 6.6.1, with the potentials In_d, Ga_d_GW, Zn, O and H, at 450 eV, in a periodic amorphous cell of about 72 metal atoms, made self-consistent at the one k-point (¼, ¼, ¼). Each run begins with a rough one in PBEsol, which in a charged cell gives a BRMIX warning, as it starts from neutral atoms. Every run is a single point at a structure that r²SCAN relaxed in our DFT code, in a cell that a learned potential had quenched. A defect's structure is a minimum from a search about one site. It needn't be the lowest there, nor its charge the stable one. The cell has one defect for about 100 O, and a uniform background cancels any charge. Its O are matched to the perfect film's by the least movement, which also names any vacant site, and a distance from the defect is from the nearest of that site and its H. r²SCAN and LAK are meta-GGAs, and HSE06 is a screened hybrid. A quadrupole coupling, as NMR sees it, is C_Q = eQV_zz/h, where V_zz is the largest principal value in size of the electric field gradient at the nucleus, with the atoms at rest and no spin. η is that tensor's asymmetry, from 0 to 1, and near 1 the sign of C_Q means little. Q is 2.85783 for ²H, −25.58 for ¹⁷O, 772 for ¹¹⁵In, 107 for ⁷¹Ga and 122 for ⁶⁷Zn, in mb (Pyykkö, Mol. Phys. 116, 1328, 2018), the last good to 8%. The cores are frozen, so their polarisation is left out. The atoms described are any H, any hydroxyl's O, the nearest metal to any H on metal and, where electrons are trapped, the nearby metal or pair of metals whose spheres gain most s electrons in r²SCAN. Beside an H, those must also match the metals that hold the electrons in our DFT code. If that leaves no O or no metal, the most changed one is added, which is that within 4 Å whose 1s level the defect moves most, up or down. In, Ga and Zn count as bonded to O within 2.65, 2.35 and 2.5 Å, and to H within 2.45, 2.2 and 2.25, and H to O within 1.3.", "film's_making": "The film is modelled by 6 cubic, periodic and stoichiometric cells of 168 atoms, with no surface and no hydrogen of their own. A learned potential cooled each from a melt, at 10 K/ps from 1,900 to 700 K, at no pressure. 2 more of this film's cells were dropped for beginning to crystallise. r²SCAN relaxed the cells to zero pressure, though a cube keeps a shear stress of about 1 GPa, and aged them: it put a vacancy (neutral, and +2) or a proton at each O, or a hydride beside each metal atom, relaxed, undid that and relaxed again, and kept any form that was over 0.04 eV lower with no O–O or metal–metal bond. A wider search can still find lower ones. A sputtered or ALD film isn't made so, and its structure may differ.", "known_errors": "Against PySCF's r²SCAN with all electrons in 11 small molecules, the gradients at In, Ga and Zn were on average 10 to 12% too small with the usual potentials, and 2 to 4% with semicore ones, which free the next s and p shells. With either they were about 4% too small at O, and 3% too large at H. In four cells of amorphous InGaZnO₄, semicore potentials raised In's by 10%, Ga's by 9% and Zn's by 4%. No value here is corrected for that. In five defects' cells with the usual potentials, a cutoff of 600 eV or four k-points moved an element's in r²SCAN by under 1% on average. No larger cell was tried, and no second code has repeated a film.", "lab_check": "Against seven measured couplings of Zn, Ga and O in crystalline oxides and hydroxides, r²SCAN's median miss was 20%, which misses our bar of 15%, LAK's 20% and HSE06's 18%. r²SCAN's were 20 to 26% too small at three Ga, 43% at the one Zn, and up to 17% too large at three O. With semicore potentials, which we tried afterwards, its median miss was 18%. We found none at In or H, or in a film.", "series": "Quadrupole couplings: oxygen vacancies in amorphous In–Ga–Zn oxide (In:Ga:Zn = 5:1:3)", "cell": {"name": "cell 4, site 110", "atoms_with_no_defect": "In40 Ga8 Zn24 O96", "side_Å": 13.02, "film's_density_g/cm³": 6.31}, "charge": "+2", "metals_about_the_vacant_site_in_the_perfect_film": "In3Zn", "atoms_within_4_Å_of_the_defect_or_described_below,_by_their_numbers_in_this_cell,_xyz_in_Å": "the vacant site: 0.00 0.00 0.00; In 3: 1.44 -1.62 -0.70; O 93: 0.92 -0.28 -2.15; In 37: -1.17 -1.35 2.02; Zn 48: 0.29 2.06 1.72; O 157: 0.05 0.38 2.68; O 88: 2.60 -0.52 0.59; In 8: -0.81 0.71 -2.60; O 72: 0.77 -2.24 1.63; O 159: -0.09 -2.99 -0.77; O 108: 1.65 2.62 0.54; O 89: -2.57 -1.86 0.53; O 166: -2.40 1.48 -1.58; O 79: 0.02 2.69 -1.89; O 135: -1.58 2.61 1.37; In 14: 1.84 -0.70 2.77; O 116: -1.85 -1.34 -2.73; In 28: -2.09 -2.85 -1.28; O 109: -2.87 -0.03 2.45; In 15: -1.71 3.32 -0.66", "about_this_form": ["The film doesn't go back once this defect is undone, so its changes include a lasting rearrangement."], "nuclei": [{"nucleus": "¹⁷O of atom 93", "is": "the most changed O within 4 Å", "neighbours_(and_how_many_O_each_metal_has)": "In at 2.04 Å (5 O), In at 2.04 Å (5 O), In at 2.13 Å (6 O)", "from_the_defect_Å": 2.35, "in_the_perfect_film": "In at 2.10 Å (5 O), In at 2.12 Å (6 O), Zn at 2.13 Å (5 O), In at 2.14 Å (6 O)", "moved_from_there_Å": 0.63, "in_the_perfect_film_in_r²SCAN": {"C_Q_MHz": -2.95, "η": 0.56}, "C_Q_MHz": {"r²SCAN": 5.64, "LAK": 5.27, "HSE06": 5.95}, "η": {"r²SCAN": 0.14, "LAK": 0.14, "HSE06": 0.16}}, {"nucleus": "¹¹⁵In of atom 3", "is": "the most changed metal within 4 Å", "neighbours": "O at 2.04, 2.05, 2.05, 2.24 and 2.51 Å; nearest metal Ga at 3.22 Å", "from_the_defect_Å": 2.28, "in_the_perfect_film": "O at 2.11, 2.12, 2.12, 2.13, 2.24 and 2.33 Å; nearest metal In at 3.11 Å", "moved_from_there_Å": 0.3, "in_the_perfect_film_in_r²SCAN": {"C_Q_MHz": 222, "η": 0.6}, "C_Q_MHz": {"r²SCAN": 362, "LAK": 356, "HSE06": 380}, "η": {"r²SCAN": 0.59, "LAK": 0.6, "HSE06": 0.6}}], "other_atoms_within_4_Å": {"columns": "the atom (and its neighbours), its distance from the defect in Å, C_Q in MHz in the perfect film in r²SCAN, the same here in r²SCAN, LAK and HSE06, and η here in r²SCAN", "rows": ["In 37 (5 O) 2.69 160 -112 -109 -120 0.26", "Zn 48 (4 O) 2.69 -26.5 -22.9 -23.3 -23.9 0.96", "O 157 (In2Zn2) 2.71 2.30 -1.90 -1.77 2.07 0.99", "O 88 (In3, was In4) 2.72 4.06 4.14 3.89 4.32 0.65", "In 8 (5 O) 2.82 -304 -326 -323 -344 0.58", "O 72 (In3Ga) 2.88 -2.53 -4.48 -4.31 -4.64 0.51", "O 159 (In3, was In3Ga) 3.08 -1.79 4.60 4.33 4.83 0.89", "O 108 (In2Zn2) 3.14 1.85 3.09 2.81 3.29 0.43", "O 89 (In2Ga) 3.22 4.46 5.12 4.55 5.49 0.25", "O 166 (In3) 3.24 4.63 4.51 4.01 4.83 0.76", "O 79 (In3Zn) 3.29 2.46 -1.67 -1.60 -1.80 0.54", "O 135 (In3Zn) 3.34 -2.36 -2.84 -2.71 -2.90 0.54", "In 14 (6 O, was 5 O) 3.40 -293 -324 -323 -342 0.24", "O 116 (In2Zn2) 3.56 -2.37 -2.20 -2.01 -2.41 0.71", "In 28 (5 O) 3.76 -172 -237 -236 -249 0.72", "O 109 (In2GaZn) 3.77 1.55 1.50 1.33 1.63 0.61", "In 15 (6 O) 3.79 65 76 74 78 0.93"]}, "run_times": ["r²SCAN ground state, with core levels and field gradients, in VASP, 2 runs (167 to 168 atoms): 646 to 676 s each on 16 vCPUs (AMD EPYC, Intel Xeon).", "LAK ground state, with core levels and field gradients, in VASP (167 atoms): 630 s on 16 vCPUs (Intel Xeon).", "HSE06 ground state, with core levels and field gradients, in VASP (167 atoms): 2,443 s on 16 vCPUs (Intel Xeon)."]}